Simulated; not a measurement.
{"formula": "La2Nb2Ge2N", "space_group": "I4/mmm", "property": "plasma frequency and Fermi velocity", "method": {"name": "r²SCAN", "program": "The DFT code and BoltzTraP2 26.3.1", "known_error": "In our tests on 28 metals, its plasma frequencies missed the measured ones by 13% in the median and were mostly too high, most of all in the magnets Fe and FeSn, at 1.7 and 2.6 times the measured."}, "notes": ["BoltzTraP2 interpolated the bands from 1160 irreducible k-points. The sums over the Fermi surface are at 300 K, without spin–orbit coupling. The plasma frequency is Drude's, unscreened. All electrons are taken to have one mean free path λ, which isn't calculated. Correlations that make electrons heavier are left out.", "These are the figures of the magnetic order that is given, and can change much with that order."], "values": {"plasma_frequency_eV": 2.64, "rms_fermi_velocity_1e5_m_per_s": 3.27, "resistivity_times_mean_free_path_1e-16_ohm_m2": 24.1, "lowest_plasma_frequency_eV": 1.91, "highest_plasma_frequency_eV": 2.94, "resistivity_times_mean_free_path_along_best_axis_1e-16_ohm_m2": 20.0, "resistivity_times_mean_free_path_along_worst_axis_1e-16_ohm_m2": 41.1}, "structure": {"cell": {"a": 4.251, "c": 16.224}, "sites": [["La", "4e", 0, 0, 0.1696], ["Nb", "4c", 0, 0.5, 0], ["Ge", "4e", 0, 0, 0.3824], ["N", "2a", 0, 0, 0]], "relaxed_in": "r²SCAN", "starting_structure": "a calculated one from the Alexandria database"}, "ground_state": {"method": "r²SCAN", "program": "dft", "energy_above_hull_meV_per_atom": 29, "magnetic_order": "antiferromagnetic"}, "notes_on_the_results": {"notes": ["The plasma frequency is 2.94 eV in the ab plane and 1.91 along c, with a root mean square of 2.64. On their own k-mesh, these sums have 0.52 states per eV and atom at the Fermi level.", "The resistivity times λ is 20.0 × 10⁻¹⁶ Ω m² in the ab plane and 41.1 along c, with a harmonic mean of 24.1.", "The remaining notes are on the crystal's structure and ground state.", "Each spin is spread over several atoms or lies between them. The spin density's absolute value adds up to 1.08 μB per formula unit, and the moments within atomic spheres, without their signs, to 0.26. The state that counts as parallel spins has a net moment of 1.06 μB per formula unit. DFT often gives a metal weak moments that the real one lacks, so this one's may not be real."]}, "run_times": {"this_property": ["r²SCAN single point with band energies, 3 runs (14 atoms, 288 k-points, spin-polarised): from 1.9 min (bands at 180 k-points) to 2.4 min (bands at 84 k-points) on 4 vCPUs, summing to 6.6 min.", "r²SCAN single point with band energies, 7 runs (14 atoms, 288 k-points, spin-polarised): from 78 s to 3.5 min (both of those: bands at 320 k-points) on 16 vCPUs (Intel Xeon), summing to 14 min.", "BoltzTraP2, band interpolation and Boltzmann transport, 5 runs (14 atoms, 16 bands): from 5 s (40 irreducible k-points) to 12 s (1,160 irreducible k-points) on 4 vCPUs (AMD EPYC), summing to 39 s.", "Together these used 4.2 vCPU-hours."]}}